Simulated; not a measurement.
{"formula": "AsTeS2", "space_group": "P1", "property": "band gap under pressure", "method": {"name": "r²SCAN+rVV10, from cells of slightly less and more volume with the shape and atoms relaxed, at 0 K", "program": "dft", "known_error": "In our tests of r²SCAN on nine mostly stiff crystals without moments, the gap's dE/d ln V was on average 1.0 eV from the measured one and its dE/dP 7 meV per GPa, though a soft crystal's error per GPa can be many times that."}, "notes": ["Its molecules, chains or layers are only weakly bound to one another, so the modulus, and any slope per GPa, is rough.", "The slopes leave out spin–orbit coupling, which can change them.", "The remaining notes are on the crystal's structure and ground state.", "Without spin–orbit coupling, a narrow gap in r²SCAN+rVV10 of a compound of Sb, Te, Hg or Tl can be too wide as well as too narrow."], "caution": "Some of these results are doubtful; see the notes after them.", "values": {"gap_slope_with_pressure_meV_per_GPa": -475, "gap_slope_with_log_volume_eV": 3.74, "least_direct_gap_slope_with_log_volume_eV": 5.46, "hydrostatic_bulk_modulus_GPa": 7.9}, "structure": {"cell": {"a": 4.69, "b": 5.939, "c": 8.719, "alpha": 89.66, "beta": 103.19, "gamma": 80.17}, "sites": [["As", "1a", 0, 0, 0], ["As", "1a", 0.5466, 0.5729, 0.9032], ["Te", "1a", 0.1505, 0.0388, 0.4336], ["Te", "1a", 0.3268, 0.5675, 0.4662], ["S", "1a", 0.1591, 0.5255, 0.7042], ["S", "1a", 0.2487, 0.6364, 0.0786], ["S", "1a", 0.58, 0.9339, 0.8266], ["S", "1a", 0.7599, 0.0536, 0.1997]], "relaxed_in": "r²SCAN+rVV10", "starting_structure": "a calculated one from the Alexandria database"}, "ground_state": {"method": "r²SCAN+rVV10", "program": "dft", "energy_above_hull_meV_per_atom": 63, "band_gap_eV": 1.04, "band_gap_with_spin_orbit_eV": 1.03, "magnetic_order": "none"}, "notes_on_the_results": {"notes": ["With 2% less and more volume (steps of 0.02 in ln V), and the shape and atoms relaxed, the pressure changes by +0.17 and −0.15 GPa, which is a bulk modulus of 7.9 GPa. Each 1% of volume changes a by 0.61%, b by 0.25% and c by 0.29%, and the angles too.", "The r²SCAN+rVV10 gap changes by −74 meV when squeezed and by +76 meV when stretched, so dE/d ln V is 3.74 eV and dE/dP is −475.4 meV per GPa.", "The least direct gap changes by −115 meV when squeezed and by +103 meV when stretched, so its dE/d ln V is 5.46 eV and its dE/dP is −695.3 meV per GPa.", "Its elastic constants give a hydrostatic bulk modulus of 7.1 GPa instead, so the modulus and any slopes are rough.", "The remaining notes are on the crystal's structure and ground state.", "The crystal's relaxation moved far from the starting structure.", "Started from a learned potential's guess instead, DFT relaxes the crystal into another form, with space group P1 and 29.14 Å³ per atom, which is 13 meV per atom lower, and which the energy above the hull doesn't count."]}, "run_times": {"this_property": ["r²SCAN+rVV10 relaxation in a fixed cell, 11 runs (8 atoms, 192 k-points): from 16 s (1 step) to 87 s (6 steps) on 16 vCPUs, summing to 7.1 min.", "r²SCAN+rVV10 single point with band energies, 3 runs (8 atoms): from 11 s (48 k-points, bands at 96 k-points) to 15 s (108 k-points, bands at 89 k-points) on 16 vCPUs (AMD EPYC), summing to 37 s.", "Together these used 2.1 vCPU-hours."]}}